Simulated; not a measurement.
{"formula": "Ba3B2N4", "space_group": "P2_12_12_1", "property": "surface energy and band edges", "of": {"face": "(0 0 1)", "termination": "N, with B at 0.24 Å, N at 0.47 Å and Ba at 1.31 Å beneath it as cut"}, "method": {"name": "r²SCAN on a slab", "program": "dft"}, "notes": ["The cut parts a slightly buckled plane of atoms, and a face that ends in the whole plane can have very different values.", "The slab is bare and stoichiometric. A learned potential (PET-OMat) chose its cut and starting positions, from which r²SCAN relaxed it.", "The remaining notes are on the crystal's structure and ground state.", "The gap in r²SCAN is typically 20 to 30% too narrow, by our tests."], "caution": "Some of these results are doubtful; see the notes after them.", "structure": {"cell": {"a": 4.261, "b": 11.063, "c": 14.795}, "sites": [["Ba", "4a", 0.0982, 0.1878, 0.386], ["Ba", "4a", 0.1488, 0.4628, 0.8296], ["Ba", "4a", 0.2263, 0.345, 0.093], ["B", "4a", 0.0952, 0.0002, 0.0209], ["B", "4a", 0.234, 0.1421, 0.7614], ["N", "4a", 0.0678, 0.3995, 0.4954], ["N", "4a", 0.0912, 0.2466, 0.7422], ["N", "4a", 0.148, 0.9662, 0.2839], ["N", "4a", 0.2142, 0.1112, 0.0367]], "relaxed_in": "r²SCAN", "starting_structure": "a measured one from the Crystallography Open Database", "slab": {"atoms": 36, "thickness_A": 14.8, "surface_cell": {"a": 4.26, "b": 11.06, "gamma": 90.0}}}, "values": {"surface_energy_J_per_m2": null, "ionisation_energy_eV": null, "electron_affinity_eV": null}, "ground_state": {"method": "r²SCAN", "program": "dft", "energy_above_hull_meV_per_atom": 0, "magnetic_order": "none"}, "notes_on_the_results": {"notes": ["More than 3.5 Å below the face, neighbouring atoms move 0.5 Å against each other as the slab relaxes, so it may no longer be a piece of this crystal. So its figures are unreliable, and none is given as a value.", "The cut breaks 17.0 Ba–N (2.83 to 3.02 Å) bonds per nm², besides 4.2 Ba–B (2.87 Å) contacts, for the two new faces together."], "on_the_method": {"known_error": "None applies, since it gives no value."}}, "run_times": {"this_property": ["The learned potential PET-OMat, first guess at the structure, which DFT may not use (36 atoms): 11 s on 4 vCPUs (AMD EPYC).", "The learned potential PET-OMat, screening and relaxations of candidate slabs, 4 runs: from 2.7 min (at most 128 atoms, 1 face) to 21 min (at most 128 atoms, 12 faces) on 16 vCPUs (AMD EPYC), summing to 34 min.", "r²SCAN relaxation in a fixed cell, 9 runs (cell with vacuum): from 32 s (36 atoms, 8 k-points, 7 steps) to 3.4 min (180 atoms, 2 k-points, 8 steps) on 16 vCPUs (AMD EPYC), summing to 13 min.", "r²SCAN single point, 12 runs (cell with vacuum): from 16 s (72 atoms, 3 k-points) to 3.2 min (180 atoms, 4 k-points) on 16 vCPUs (AMD EPYC), summing to 15 min.", "r²SCAN single point, 3 runs (36 atoms): from 55 s (20 k-points) to 59 s (28 k-points) on 4 vCPUs (AMD EPYC), summing to 2.9 min.", "r²SCAN single point with band energies, 4 runs (cell with vacuum): from 3.6 min (108 atoms, 10 k-points, bands at 15 k-points) to 7.2 min (180 atoms, 4 k-points, bands at 12 k-points) on 16 vCPUs (AMD EPYC), summing to 23 min.", "r²SCAN single point with band energies (36 atoms, 12 k-points, bands at 1 k-point): 34 s on 4 vCPUs (AMD EPYC).", "HSE06 single point with band energies (36 atoms, 12 k-points, bands at 3 k-points): 57 s on 32 vCPUs (AMD EPYC).", "HSE06 single point (108 atoms, 2 k-points, cell with vacuum): 2.9 h on 32 vCPUs (Intel Xeon).", "HSE06 single point, 2 runs (72 atoms, 3 k-points, cell with vacuum): 47 to 64 min each on 16 vCPUs (AMD EPYC).", "Together these used 145 vCPU-hours.", "These runs were for 5 cuts of its faces together."]}}